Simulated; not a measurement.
{"formula": "Sr2Au3ZnSn4", "space_group": "P-4m2", "property": "Mössbauer parameters", "of": {"nucleus": "119Sn"}, "method": {"name": "r²SCAN", "program": "dft", "known_error": "In our tests its isomer shifts missed 27 measured ones by 0.12 mm/s on average, and its splittings were typically a quarter off, and too large for tin(II)."}, "notes": ["The parameters are for atoms at rest. Velocities are for the γ ray of 23.87 keV. The splitting has the sign of eQVzz, for the excited level's tabulated quadrupole moment Q of −132 mb (Stone, IAEA, INDC(NDS)-0833, 2021). A site's number counts its element's sites in the structure's order.", "The isomer shift is against CaSnO₃ or SnO₂, from the density at the nucleus by a straight line that is fitted to the measured shifts of 27 sites. How well it ranks similar crystals hasn't been tested.", "Spin–orbit coupling is left out, which can move the gradients at and beside Au and Sn. In our tests it moved some heavy elements' by next to nothing, and Bi's in Bi₂Se₃ by over half."], "structure": {"cell": {"a": 4.607, "c": 11.694}, "sites": [["Sr", "2g", 0, 0.5, 0.243], ["Au", "1a", 0, 0, 0], ["Au", "2g", 0, 0.5, 0.6407], ["Zn", "1b", 0.5, 0.5, 0], ["Sn", "1c", 0.5, 0.5, 0.5], ["Sn", "1d", 0, 0, 0.5], ["Sn", "2g", 0, 0.5, 0.8698]], "relaxed_in": "r²SCAN", "starting_structure": "a calculated one from the Alexandria database"}, "values": {"sites": {"Sn1": {"isomer_shift_mm_per_s": 2.19, "quadrupole_splitting_mm_per_s": 1.05, "Vzz_1e21_V_per_m2": -12.6, "asymmetry": 0, "Vzz_axis": "along c"}, "Sn2": {"isomer_shift_mm_per_s": 2.19, "quadrupole_splitting_mm_per_s": 0.94, "Vzz_1e21_V_per_m2": -11.3, "asymmetry": 0, "Vzz_axis": "along c"}, "Sn3": {"isomer_shift_mm_per_s": 1.82, "quadrupole_splitting_mm_per_s": -0.17, "Vzz_1e21_V_per_m2": 2.03, "asymmetry": 0.28, "Vzz_axis": "at right angles to c"}}, "mean_isomer_shift_mm_per_s": 2.01}, "ground_state": {"method": "r²SCAN", "program": "dft", "energy_above_hull_meV_per_atom": 0, "magnetic_order": "none"}, "notes_on_the_results": {"notes": ["At Sn3, a coarser mesh of k-points changes the quadrupole splitting by 0.01 mm/s.", "By Löwdin's projections, Sn1's valence shell holds 1.53 s and 2.80 p electrons, of which the p orbital along the axis of Vzz holds 1.09 electrons, and the two across it 0.85 each on average; Sn2's valence shell holds 1.53 s and 2.79 p electrons, of which the p orbital along the axis of Vzz holds 1.08 electrons, and the two across it 0.86 each on average; Sn3's valence shell holds 1.48 s and 3.32 p electrons, of which the p orbital along the axis of Vzz holds 1.07 electrons, and the two across it 1.12 each on average. These counts move charge from anions to cations, so they compare only between sites with like neighbours, and to about 0.03 electron. In our tests such counts followed large changes of a gradient, but not always those of about 10%. In a few test crystals an s electron was worth about +3.6 mm/s of shift, and a p electron −0.4."]}, "run_times": {"this_property": ["r²SCAN single point with electric field gradients, 2 runs (10 atoms): 18 s (768 k-points) and 20 s (1,620 k-points) on 16 vCPUs (AMD EPYC).", "r²SCAN single point (10 atoms, 384 k-points): 44 s on 4 vCPUs (AMD EPYC).", "Together these used 13 vCPU-minutes."]}}